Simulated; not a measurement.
{"formula": "Y4ZrPd15", "space_group": "P4/mmm", "property": "electric field gradients and quadrupole couplings", "method": {"name": "r²SCAN", "program": "our DFT code", "known_error": "In our tests on 74 crystals, 83 quadrupole couplings of various elements lay typically 10% from the measured ones, and within 25% four times in five, though small ones can be far off."}, "notes": ["The gradients are for atoms at rest. Vzz is the tensor's principal value of largest size. A coupling is the size of eQVzz/h, for the isotope's tabulated quadrupole moment Q (Stone, IAEA, INDC(NDS)-0833, 2021). A site's number counts its element's sites in the structure's order."], "caution": "Some of these results are doubtful; see the notes after them.", "structure": {"cell": {"a": 4.074, "c": 20.385}, "sites": [["Y", "2g", 0, 0, 0.1982], ["Y", "2g", 0, 0, 0.399], ["Zr", "1a", 0, 0, 0], ["Pd", "1c", 0.5, 0.5, 0], ["Pd", "2e", 0, 0.5, 0.5], ["Pd", "2h", 0.5, 0.5, 0.1961], ["Pd", "2h", 0.5, 0.5, 0.399], ["Pd", "4i", 0, 0.5, 0.0944], ["Pd", "4i", 0, 0.5, 0.2977]], "relaxed_in": "r²SCAN", "starting_structure": "a guess, made by putting other elements into another crystal's structure, and relaxing or resizing it with learned potentials"}, "values": {"sites": {"Y1": {"Vzz_1e21_V_per_m2": 0.38, "asymmetry": 0.0}, "Y2": {"Vzz_1e21_V_per_m2": 0.09, "asymmetry": 0.0}, "Zr": {"Vzz_1e21_V_per_m2": -0.69, "asymmetry": 0.0, "isotope": "91Zr", "quadrupole_coupling_size_MHz": 2.92, "highest_NQR_line_MHz": 0.877}, "Pd1": {"Vzz_1e21_V_per_m2": -9.06, "asymmetry": 0.0, "Vzz_axis": "along c", "isotope": "105Pd", "quadrupole_coupling_size_MHz": 145, "highest_NQR_line_MHz": 43.4}, "Pd2": {"Vzz_1e21_V_per_m2": -10.5, "asymmetry": 0.07, "Vzz_axis": "at right angles to c", "isotope": "105Pd", "quadrupole_coupling_size_MHz": 167, "highest_NQR_line_MHz": 50.1}, "Pd3": {"Vzz_1e21_V_per_m2": -10.3, "asymmetry": 0.0, "Vzz_axis": "along c", "isotope": "105Pd", "quadrupole_coupling_size_MHz": 164, "highest_NQR_line_MHz": 49.2}, "Pd4": {"Vzz_1e21_V_per_m2": -10.8, "asymmetry": 0.0, "Vzz_axis": "along c", "isotope": "105Pd", "quadrupole_coupling_size_MHz": 173, "highest_NQR_line_MHz": 51.9}, "Pd5": {"Vzz_1e21_V_per_m2": -10.1, "asymmetry": 0.15, "Vzz_axis": "at right angles to c", "isotope": "105Pd", "quadrupole_coupling_size_MHz": 161, "highest_NQR_line_MHz": 48.2}, "Pd6": {"Vzz_1e21_V_per_m2": -10.6, "asymmetry": 0.03, "Vzz_axis": "at right angles to c", "isotope": "105Pd", "quadrupole_coupling_size_MHz": 169, "highest_NQR_line_MHz": 50.7}}}, "ground_state": {"method": "r²SCAN", "program": "our DFT code", "energy_above_hull_meV_per_atom": 0, "magnetic_order": "none"}, "notes_on_the_results": {"notes": ["By Löwdin's projections, Pd2's d orbitals hold 9.39 electrons, and dxy + dx²−y² − (dxz + dyz)/2 − dz² is −0.02, with z along the axis of Vzz; Pd4's d orbitals hold 9.39 electrons, and dxy + dx²−y² − (dxz + dyz)/2 − dz² is −0.02, with z along the axis of Vzz; Pd6's d orbitals hold 9.39 electrons, and dxy + dx²−y² − (dxz + dyz)/2 − dz² is −0.02, with z along the axis of Vzz. These counts move charge from anions to cations, so they compare only between sites with like neighbours, and to about 0.03 electron. A positive imbalance makes Vzz more positive, but uneven p orbitals, which aren't counted, often outweigh it.", "The gradient at Pd1, Pd2, Pd3, Pd4, Pd5 and Pd6 is what is left of large parts that cancel. In our repeats of gradients over 0.3 × 10²¹ V/m² that passed our other checks, our DFT code's and VASP's sizes differed by over a quarter at 3 of 36 sites of Pd and 12 of 55 of Pt.", "At Y1, Y2 and Zr, a coarser mesh of k-points may change the gradient by up to a quarter, or by 0.04 × 10²¹ V/m² where it is small."]}, "run_times": {"this_property": ["Our DFT code, r²SCAN single point with electric field gradients, 2 runs (20 atoms): 36 s (576 k-points) and 43 s (288 k-points) on 16 vCPUs (Intel Xeon).", "Our DFT code, r²SCAN single point (20 atoms, 676 k-points): 92 s on 16 vCPUs (Intel Xeon).", "Together these used 46 vCPU-minutes."]}}